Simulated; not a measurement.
{"series": "Core levels of the products of the adsorption of MeCHO on amorphous SiO₂", "what_changes": "how the surface is ended", "about": "These values are gathered from the members' own records, and the series may have further members that aren't given here. A pair of members is compared in the methods that have both. The methods disagree on it if two put it in opposite orders, each by more than any stated margin, and it's otherwise too close to tell if one is within that margin. Signs are counted likewise. A percentage is null where the mean size is within the margin. Agreement between methods doesn't show that they're right.", "quantities": [{"quantity": "O 1s binding energy from the clean face's vacuum level, in eV", "methods_and_checks": ["Plane-wave PAW DFT in VASP 6.6.1, as the difference of total energies with and without a core hole, corrected on a surface for the hole's periodic images. Each functional takes the same structure, which r²SCAN+rVV10 in our DFT code relaxed, mostly from a learned potential's proposal. Each element's binding energies are tied to one measured line, so the functionals' agreement on their size shows little, and it's their changes between members that test them. The runs have a frozen core, and on our test molecules r²SCAN's 2p shifts of Al, Si, P and S were on average 6 to 7% larger than all-electron PySCF's, by up to 0.6 eV, and some metals' were off by as large a share or more. A small shift whose initial- and final-state parts nearly cancel can be off by a larger one. A member with unlike atoms of an element gives the sort that its note names. Unless the quantity names an element, that atom can be of another element from one member to the next, as the one that binds comes first. Outside metals each face has its own zero, its vacuum level, so a change of binding energy between faces includes that of their potentials, and spectra wouldn't show it as it stands. Members can differ in their site and coverage, and their own records have the known errors."], "members": [{"member": "amorphous SiO₂ with 4.1 Si–CH₃ per nm²", "note": "1s of O in C2H4O, bonded to C, and to Si of the surface; its sort is unchecked against measurements", "r²SCAN": 536.8, "HSE06": 536.77, "PBEsol": 536.87}, {"member": "amorphous SiO₂ with 4.1 F per nm²", "note": "1s of O in C2H4O, bonded to C, and to Si of the surface; its sort is unchecked against measurements", "r²SCAN": 538.46, "HSE06": 538.46, "PBEsol": 538.48}, {"member": "amorphous SiO₂ with 4.1 OH per nm²", "note": "1s of O in C2H4O, bonded to C, and to Si of the surface; its sort is unchecked against measurements", "r²SCAN": 538.38, "HSE06": 538.38, "PBEsol": 538.43}, {"member": "amorphous SiO₂ with 2.1 OSiMe₃ and 2.1 OH per nm²", "note": "1s of O in C2H4O, bonded to C, and to Si of the surface; its sort is unchecked against measurements", "r²SCAN": 536.57, "HSE06": 536.54, "PBEsol": 536.64}, {"member": "dried amorphous SiO₂, with strained, exposed Si and 1.4 free OH per nm²", "note": "1s of O in C2H4O, bonded to C, and to Si of the surface; its sort is unchecked against measurements", "r²SCAN": 537.97, "HSE06": 537.97, "PBEsol": 538.02}], "agreement": {"margin": 0.1, "all methods": {"on_each_member's_sign": {"agree": 5, "disagree": 0}, "on_each_pair's_order": {"agree": 9, "disagree": 0, "too_close_to_tell": 1}}, "HSE06 against r²SCAN": {"on_each_member's_sign": {"agree": 5, "disagree": 0}, "on_each_pair's_order": {"agree": 9, "disagree": 0, "too_close_to_tell": 1}, "mean_difference": -0.012, "mean_absolute_difference_as_percent_of_the_mean_size": 0.0, "mean_absolute_difference_in_changes_between_members_as_percent_of_their_mean_size": 1.7}, "PBEsol against r²SCAN": {"on_each_member's_sign": {"agree": 5, "disagree": 0}, "on_each_pair's_order": {"agree": 9, "disagree": 0, "too_close_to_tell": 1}, "mean_difference": 0.052, "mean_absolute_difference_as_percent_of_the_mean_size": 0.0, "mean_absolute_difference_in_changes_between_members_as_percent_of_their_mean_size": 2.2}}}, {"quantity": "shift from free MeCHO's O bonded to C, in eV", "methods_and_checks": ["Plane-wave PAW DFT in VASP 6.6.1, as the difference of total energies with and without a core hole, corrected on a surface for the hole's periodic images. Each functional takes the same structure, which r²SCAN+rVV10 in our DFT code relaxed, mostly from a learned potential's proposal. Each element's binding energies are tied to one measured line, so the functionals' agreement on their size shows little, and it's their changes between members that test them. The runs have a frozen core, and on our test molecules r²SCAN's 2p shifts of Al, Si, P and S were on average 6 to 7% larger than all-electron PySCF's, by up to 0.6 eV, and some metals' were off by as large a share or more. A small shift whose initial- and final-state parts nearly cancel can be off by a larger one. A member with unlike atoms of an element gives the sort that its note names. Unless the quantity names an element, that atom can be of another element from one member to the next, as the one that binds comes first. Outside metals each face has its own zero, its vacuum level, so a change of binding energy between faces includes that of their potentials, and spectra wouldn't show it as it stands. Members can differ in their site and coverage, and their own records have the known errors."], "members": [{"member": "amorphous SiO₂ with 4.1 Si–CH₃ per nm²", "note": "1s of O in C2H4O, bonded to C, and to Si of the surface; counted from free MeCHO's O bonded to C; its sort is unchecked against measurements", "r²SCAN": -1.65, "HSE06": -1.69, "PBEsol": -1.69}, {"member": "amorphous SiO₂ with 4.1 F per nm²", "note": "1s of O in C2H4O, bonded to C, and to Si of the surface; counted from free MeCHO's O bonded to C; its sort is unchecked against measurements", "r²SCAN": 0.01, "HSE06": 0.01, "PBEsol": -0.08}, {"member": "amorphous SiO₂ with 4.1 OH per nm²", "note": "1s of O in C2H4O, bonded to C, and to Si of the surface; counted from free MeCHO's O bonded to C; its sort is unchecked against measurements", "r²SCAN": -0.08, "HSE06": -0.08, "PBEsol": -0.14}, {"member": "amorphous SiO₂ with 2.1 OSiMe₃ and 2.1 OH per nm²", "note": "1s of O in C2H4O, bonded to C, and to Si of the surface; counted from free MeCHO's O bonded to C; its sort is unchecked against measurements", "r²SCAN": -1.88, "HSE06": -1.91, "PBEsol": -1.93}, {"member": "dried amorphous SiO₂, with strained, exposed Si and 1.4 free OH per nm²", "note": "1s of O in C2H4O, bonded to C, and to Si of the surface; counted from free MeCHO's O bonded to C; its sort is unchecked against measurements", "r²SCAN": -0.48, "HSE06": -0.49, "PBEsol": -0.55}], "agreement": {"margin": 0.1, "all methods": {"on_each_member's_sign": {"agree": 3, "disagree": 0, "too_close_to_tell": 2}, "on_each_pair's_order": {"agree": 9, "disagree": 0, "too_close_to_tell": 1}}, "HSE06 against r²SCAN": {"on_each_member's_sign": {"agree": 3, "disagree": 0, "too_close_to_tell": 2}, "on_each_pair's_order": {"agree": 9, "disagree": 0, "too_close_to_tell": 1}, "mean_difference": -0.016, "mean_absolute_difference_as_percent_of_the_mean_size": 2.0, "mean_absolute_difference_in_changes_between_members_as_percent_of_their_mean_size": 2.1}, "PBEsol against r²SCAN": {"on_each_member's_sign": {"agree": 3, "disagree": 0, "too_close_to_tell": 2}, "on_each_pair's_order": {"agree": 9, "disagree": 0, "too_close_to_tell": 1}, "mean_difference": -0.062, "mean_absolute_difference_as_percent_of_the_mean_size": 7.6, "mean_absolute_difference_in_changes_between_members_as_percent_of_their_mean_size": 2.2}}}, {"quantity": "C 1s binding energy from the clean face's vacuum level, in eV", "methods_and_checks": ["Plane-wave PAW DFT in VASP 6.6.1, as the difference of total energies with and without a core hole, corrected on a surface for the hole's periodic images. Each functional takes the same structure, which r²SCAN+rVV10 in our DFT code relaxed, mostly from a learned potential's proposal. Each element's binding energies are tied to one measured line, so the functionals' agreement on their size shows little, and it's their changes between members that test them. The runs have a frozen core, and on our test molecules r²SCAN's 2p shifts of Al, Si, P and S were on average 6 to 7% larger than all-electron PySCF's, by up to 0.6 eV, and some metals' were off by as large a share or more. A small shift whose initial- and final-state parts nearly cancel can be off by a larger one. A member with unlike atoms of an element gives the sort that its note names. Unless the quantity names an element, that atom can be of another element from one member to the next, as the one that binds comes first. Outside metals each face has its own zero, its vacuum level, so a change of binding energy between faces includes that of their potentials, and spectra wouldn't show it as it stands. Members can differ in their site and coverage, and their own records have the known errors."], "members": [{"member": "amorphous SiO₂ with 4.1 Si–CH₃ per nm²", "note": "1s of C in C2H4O, bonded to H, O and C, and to C of the surface; its sort is unchecked against measurements", "r²SCAN": 291.25, "HSE06": 291.31, "PBEsol": 291.23}, {"member": "amorphous SiO₂ with 4.1 F per nm²", "note": "1s of C in C2H4O, bonded to H, O and C, and to O of the surface; its sort is unchecked against measurements", "r²SCAN": 294.46, "HSE06": 294.57, "PBEsol": 294.34}, {"member": "amorphous SiO₂ with 4.1 OH per nm²", "note": "1s of C in C2H4O, bonded to H, O and C, and to O of the surface; its sort is unchecked against measurements", "r²SCAN": 294.12, "HSE06": 294.22, "PBEsol": 294.01}, {"member": "amorphous SiO₂ with 2.1 OSiMe₃ and 2.1 OH per nm²", "note": "1s of C in C2H4O, bonded to H, O and C, and to C of the surface; its sort is unchecked against measurements", "r²SCAN": 291.32, "HSE06": 291.37, "PBEsol": 291.3}, {"member": "dried amorphous SiO₂, with strained, exposed Si and 1.4 free OH per nm²", "note": "1s of C in C2H4O, bonded to H, O and C, and to O of the surface; its sort is unchecked against measurements", "r²SCAN": 293.93, "HSE06": 294.03, "PBEsol": 293.85}], "agreement": {"margin": 0.1, "all methods": {"on_each_member's_sign": {"agree": 5, "disagree": 0}, "on_each_pair's_order": {"agree": 9, "disagree": 0, "too_close_to_tell": 1}}, "HSE06 against r²SCAN": {"on_each_member's_sign": {"agree": 5, "disagree": 0}, "on_each_pair's_order": {"agree": 9, "disagree": 0, "too_close_to_tell": 1}, "mean_difference": 0.084, "mean_absolute_difference_as_percent_of_the_mean_size": 0.0, "mean_absolute_difference_in_changes_between_members_as_percent_of_their_mean_size": 1.7}, "PBEsol against r²SCAN": {"on_each_member's_sign": {"agree": 5, "disagree": 0}, "on_each_pair's_order": {"agree": 9, "disagree": 0, "too_close_to_tell": 1}, "mean_difference": -0.07, "mean_absolute_difference_as_percent_of_the_mean_size": 0.0, "mean_absolute_difference_in_changes_between_members_as_percent_of_their_mean_size": 3.1}}}, {"quantity": "shift from free MeCHO's C bonded to H, O and C, in eV", "methods_and_checks": ["Plane-wave PAW DFT in VASP 6.6.1, as the difference of total energies with and without a core hole, corrected on a surface for the hole's periodic images. Each functional takes the same structure, which r²SCAN+rVV10 in our DFT code relaxed, mostly from a learned potential's proposal. Each element's binding energies are tied to one measured line, so the functionals' agreement on their size shows little, and it's their changes between members that test them. The runs have a frozen core, and on our test molecules r²SCAN's 2p shifts of Al, Si, P and S were on average 6 to 7% larger than all-electron PySCF's, by up to 0.6 eV, and some metals' were off by as large a share or more. A small shift whose initial- and final-state parts nearly cancel can be off by a larger one. A member with unlike atoms of an element gives the sort that its note names. Unless the quantity names an element, that atom can be of another element from one member to the next, as the one that binds comes first. Outside metals each face has its own zero, its vacuum level, so a change of binding energy between faces includes that of their potentials, and spectra wouldn't show it as it stands. Members can differ in their site and coverage, and their own records have the known errors."], "members": [{"member": "amorphous SiO₂ with 4.1 Si–CH₃ per nm²", "note": "1s of C in C2H4O, bonded to H, O and C, and to C of the surface; counted from free MeCHO's C bonded to H, O and C; its sort is unchecked against measurements", "r²SCAN": -2.81, "HSE06": -2.86, "PBEsol": -2.79}, {"member": "amorphous SiO₂ with 4.1 F per nm²", "note": "1s of C in C2H4O, bonded to H, O and C, and to O of the surface; counted from free MeCHO's C bonded to H, O and C; its sort is unchecked against measurements", "r²SCAN": 0.39, "HSE06": 0.4, "PBEsol": 0.32}, {"member": "amorphous SiO₂ with 4.1 OH per nm²", "note": "1s of C in C2H4O, bonded to H, O and C, and to O of the surface; counted from free MeCHO's C bonded to H, O and C; its sort is unchecked against measurements", "r²SCAN": 0.05, "HSE06": 0.06, "PBEsol": -0.01}, {"member": "amorphous SiO₂ with 2.1 OSiMe₃ and 2.1 OH per nm²", "note": "1s of C in C2H4O, bonded to H, O and C, and to C of the surface; counted from free MeCHO's C bonded to H, O and C; its sort is unchecked against measurements", "r²SCAN": -2.75, "HSE06": -2.8, "PBEsol": -2.72}, {"member": "dried amorphous SiO₂, with strained, exposed Si and 1.4 free OH per nm²", "note": "1s of C in C2H4O, bonded to H, O and C, and to O of the surface; counted from free MeCHO's C bonded to H, O and C; its sort is unchecked against measurements", "r²SCAN": -0.14, "HSE06": -0.13, "PBEsol": -0.17}], "agreement": {"margin": 0.1, "all methods": {"on_each_member's_sign": {"agree": 4, "disagree": 0, "too_close_to_tell": 1}, "on_each_pair's_order": {"agree": 9, "disagree": 0, "too_close_to_tell": 1}}, "HSE06 against r²SCAN": {"on_each_member's_sign": {"agree": 4, "disagree": 0, "too_close_to_tell": 1}, "on_each_pair's_order": {"agree": 9, "disagree": 0, "too_close_to_tell": 1}, "mean_difference": -0.014, "mean_absolute_difference_as_percent_of_the_mean_size": 2.1, "mean_absolute_difference_in_changes_between_members_as_percent_of_their_mean_size": 2.0}, "PBEsol against r²SCAN": {"on_each_member's_sign": {"agree": 4, "disagree": 0, "too_close_to_tell": 1}, "on_each_pair's_order": {"agree": 9, "disagree": 0, "too_close_to_tell": 1}, "mean_difference": -0.022, "mean_absolute_difference_as_percent_of_the_mean_size": 3.4, "mean_absolute_difference_in_changes_between_members_as_percent_of_their_mean_size": 3.0}}}, {"quantity": "shift from free MeCHO's C bonded to 3 H and C, in eV", "methods_and_checks": ["Plane-wave PAW DFT in VASP 6.6.1, as the difference of total energies with and without a core hole, corrected on a surface for the hole's periodic images. Each functional takes the same structure, which r²SCAN+rVV10 in our DFT code relaxed, mostly from a learned potential's proposal. Each element's binding energies are tied to one measured line, so the functionals' agreement on their size shows little, and it's their changes between members that test them. The runs have a frozen core, and on our test molecules r²SCAN's 2p shifts of Al, Si, P and S were on average 6 to 7% larger than all-electron PySCF's, by up to 0.6 eV, and some metals' were off by as large a share or more. A small shift whose initial- and final-state parts nearly cancel can be off by a larger one. A member with unlike atoms of an element gives the sort that its note names. Unless the quantity names an element, that atom can be of another element from one member to the next, as the one that binds comes first. Outside metals each face has its own zero, its vacuum level, so a change of binding energy between faces includes that of their potentials, and spectra wouldn't show it as it stands. Members can differ in their site and coverage, and their own records have the known errors."], "members": [{"member": "amorphous SiO₂ with 4.1 Si–CH₃ per nm²", "note": "1s of C in C2H4O, bonded to 3 H and C; counted from free MeCHO's C bonded to 3 H and C; its sort is unchecked against measurements", "r²SCAN": -1.87, "HSE06": -1.89, "PBEsol": -1.9}, {"member": "amorphous SiO₂ with 4.1 F per nm²", "note": "1s of C in C2H4O, bonded to 3 H and C; counted from free MeCHO's C bonded to 3 H and C; its sort is unchecked against measurements", "r²SCAN": -0.86, "HSE06": -0.85, "PBEsol": -0.89}, {"member": "amorphous SiO₂ with 4.1 OH per nm²", "note": "1s of C in C2H4O, bonded to 3 H and C; counted from free MeCHO's C bonded to 3 H and C; its sort is unchecked against measurements", "r²SCAN": -1.01, "HSE06": -1.01, "PBEsol": -1.05}, {"member": "amorphous SiO₂ with 2.1 OSiMe₃ and 2.1 OH per nm²", "note": "1s of C in C2H4O, bonded to 3 H and C; counted from free MeCHO's C bonded to 3 H and C; its sort is unchecked against measurements", "r²SCAN": -1.71, "HSE06": -1.72, "PBEsol": -1.74}, {"member": "dried amorphous SiO₂, with strained, exposed Si and 1.4 free OH per nm²", "note": "1s of C in C2H4O, bonded to 3 H and C; counted from free MeCHO's C bonded to 3 H and C; its sort is unchecked against measurements", "r²SCAN": -1.05, "HSE06": -1.05, "PBEsol": -1.07}], "agreement": {"margin": 0.1, "all methods": {"on_each_member's_sign": {"agree": 5, "disagree": 0}, "on_each_pair's_order": {"agree": 9, "disagree": 0, "too_close_to_tell": 1}}, "HSE06 against r²SCAN": {"on_each_member's_sign": {"agree": 5, "disagree": 0}, "on_each_pair's_order": {"agree": 9, "disagree": 0, "too_close_to_tell": 1}, "mean_difference": -0.004, "mean_absolute_difference_as_percent_of_the_mean_size": 0.6, "mean_absolute_difference_in_changes_between_members_as_percent_of_their_mean_size": 2.6}, "PBEsol against r²SCAN": {"on_each_member's_sign": {"agree": 5, "disagree": 0}, "on_each_pair's_order": {"agree": 9, "disagree": 0, "too_close_to_tell": 1}, "mean_difference": -0.03, "mean_absolute_difference_as_percent_of_the_mean_size": 2.3, "mean_absolute_difference_in_changes_between_members_as_percent_of_their_mean_size": 1.5}}}, {"quantity": "shift from the substrate's own line, of a surface atom that the species has changed, in eV", "methods_and_checks": ["Plane-wave PAW DFT in VASP 6.6.1, as the difference of total energies with and without a core hole, corrected on a surface for the hole's periodic images. Each functional takes the same structure, which r²SCAN+rVV10 in our DFT code relaxed, mostly from a learned potential's proposal. Each element's binding energies are tied to one measured line, so the functionals' agreement on their size shows little, and it's their changes between members that test them. The runs have a frozen core, and on our test molecules r²SCAN's 2p shifts of Al, Si, P and S were on average 6 to 7% larger than all-electron PySCF's, by up to 0.6 eV, and some metals' were off by as large a share or more. A small shift whose initial- and final-state parts nearly cancel can be off by a larger one. A member with unlike atoms of an element gives the sort that its note names. Unless the quantity names an element, that atom can be of another element from one member to the next, as the one that binds comes first. Outside metals each face has its own zero, its vacuum level, so a change of binding energy between faces includes that of their potentials, and spectra wouldn't show it as it stands. Members can differ in their site and coverage, and their own records have the known errors."], "members": [{"member": "amorphous SiO₂ with 4.1 Si–CH₃ per nm²", "note": "2p3/2 of surface Si bonded to 2 O and C, and to O of the species; its sort is unchecked against measurements", "r²SCAN": -1.08, "HSE06": -1.08, "PBEsol": -1.0}, {"member": "amorphous SiO₂ with 4.1 F per nm²", "note": "2p3/2 of surface Si bonded to 3 O, and to O of the species; its sort is unchecked against measurements", "r²SCAN": -0.35, "HSE06": -0.34, "PBEsol": -0.33}, {"member": "amorphous SiO₂ with 4.1 OH per nm²", "note": "1s of surface O bonded to Si, and to C of the species; its sort is unchecked against measurements", "r²SCAN": -0.04, "HSE06": -0.02, "PBEsol": 0.02}, {"member": "amorphous SiO₂ with 2.1 OSiMe₃ and 2.1 OH per nm²", "note": "2p3/2 of surface Si bonded to O and 2 C, and to O of the species; its sort is unchecked against measurements", "r²SCAN": -2.21, "HSE06": -2.22, "PBEsol": -2.07}, {"member": "dried amorphous SiO₂, with strained, exposed Si and 1.4 free OH per nm²", "note": "2p3/2 of surface Si bonded to 3 O, and to O of the species; its sort is unchecked against measurements", "r²SCAN": -0.12, "HSE06": -0.11, "PBEsol": -0.1}], "agreement": {"margin": 0.1, "all methods": {"on_each_member's_sign": {"agree": 3, "disagree": 0, "too_close_to_tell": 2}, "on_each_pair's_order": {"agree": 9, "disagree": 0, "too_close_to_tell": 1}}, "HSE06 against r²SCAN": {"on_each_member's_sign": {"agree": 4, "disagree": 0, "too_close_to_tell": 1}, "on_each_pair's_order": {"agree": 9, "disagree": 0, "too_close_to_tell": 1}, "mean_difference": 0.006, "mean_absolute_difference_as_percent_of_the_mean_size": 1.3, "mean_absolute_difference_in_changes_between_members_as_percent_of_their_mean_size": 1.3}, "PBEsol against r²SCAN": {"on_each_member's_sign": {"agree": 3, "disagree": 0, "too_close_to_tell": 2}, "on_each_pair's_order": {"agree": 9, "disagree": 0, "too_close_to_tell": 1}, "mean_difference": 0.064, "mean_absolute_difference_as_percent_of_the_mean_size": 8.4, "mean_absolute_difference_in_changes_between_members_as_percent_of_their_mean_size": 5.7}}}]}